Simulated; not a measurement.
{"reaction": "In(NEtMe)3 + HF → InF(NEtMe)2 + HNEtMe", "what": "Exchange of NEtMe in tris(ethylmethylamido)indium with HF, in the gas", "ligands": {"NEtMe": "ethylmethylamido"}, "about": "Each species is calculated as one uncharged molecule in vacuum, in its lowest form found, whatever its form in a real solid, liquid or vapour. Molecules are chosen to fill series, and some have never been made.", "series": ["Exchange of NEtMe in M(NEtMe)3 with HF, in the gas", "Exchange of X in InX3 with HF, in the gas", "Exchange of NEtMe in In(NEtMe)3 with a co-reactant, in the gas"], "method": {"program": "The DFT code, in Gaussian basis sets, with all electrons and scalar relativity (X2C).", "structures": "Shapes, conformers and spins were searched with the learned potential OrbMol-v2. The lowest few of each spin were then relaxed in PBE0-D3(BJ), which also gave the harmonic vibrations. That used x2c-TZVPPall on C and H, and the energies' basis on other atoms.", "energies": "Single points on those structures, each with a search for lower electronic states, in x2c-TZVPPall (quadruple zeta from K on) with added diffuse functions, and with no counterpoise correction. Open shells are unrestricted, and so is a singlet where that lowers it. Each species has the spin that is lowest in ωB97M-V, which is the main method. ωB97M(2) is a double hybrid.", "CCSD(T)": "On restricted Hartree–Fock orbitals, in x2c-TZVPPall, plus MP2's change on going to x2c-QZVPPall with added diffuse functions. Hf to Hg instead have cc-pwCVTZ-PP and cc-pwCVQZ-PP, with core potentials. The valence is correlated, with any shells just under it, and the rest is frozen. It isn't extrapolated to a complete basis.", "thermal_terms": "An ideal gas at 1 bar, of rigid rotors with PBE0-D3(BJ)'s unscaled harmonic vibrations. The entropy of modes under about 100 cm⁻¹ is damped by Grimme's formula. Only one conformer counts, so entropies and free energies of floppy molecules are rough. All the methods share these terms, and the spin–orbit shift.", "charges_and_bond_orders": "Intrinsic charges and spin populations come from the DFT code's own form of intrinsic atomic orbitals, and bond orders are Wiberg–Mayer indices in similar orbitals.", "spin_orbit_coupling": "Its shift is that of self-consistent two-component PBE0, in a triple-zeta basis with spin–orbit core potentials on heavy atoms. A light degenerate radical has its first-order lowering instead, and a free F, Cl or Br atom has its hydride's shift plus that lowering (an atom's from the DFT code's built-in PBE atom)."}, "check_against_measurements": "This reaction counts as unchecked, as the check had too few cases like it. On 30 measured exchange enthalpies (nearly all the mean, per ligand, of replacing all of a centre's halides, methyls or hydrides with HF or water), ωB97M-V is off by a mean of 5 kJ/mol (11%), and passes the marks that were set beforehand.", "check_of_the_search": "Of 139 random reactions that were searched again, with 2.5 times the effort and other random starts, 0 of 263 species and 2 of 32 saddles came out over 4 kJ/mol lower. The largest fall in a barrier was 41 kJ/mol (13%). The reaction enthalpies moved by a mean of 0.1 kJ/mol (0.04%). That leaves out 1 whose repeat hadn't ended.", "products_less_reactants": {"enthalpy_at_298_K_kJ_per_mol": {"ωB97M-V": -70.0, "PBE0-D3(BJ)": -68.8, "r²SCAN-D4": -78.4, "ωB97M(2)": -69.5, "CCSD(T)": -61.8}, "agreement": "The 5 values agree on its sign. They span 17 kJ/mol, or 24% of ωB97M-V's.", "its_parts_kJ_per_mol": {"ωB97M-V electronic energy": -77.0, "spin–orbit shift": 0.1, "PBE0-D3(BJ) zero-point energy": 11.1, "heating to 298 K": -4.3}, "PBE0-D3(BJ)_entropy_at_298_K_J_per_mol_K": 49, "ωB97M-V_Gibbs_energy_at_1_bar_kJ_per_mol": {"298 K": -85, "500 K": -95, "700 K": -105}, "D3(BJ)_dispersion's_part_of_PBE0's_value_kJ_per_mol": 18.3}, "barrier": {"path": "One step, in the reactant's spin, in which one molecule of the co-reactant binds to the centre, and passes a hydrogen to the leaving ligand's donor atom. No other mechanism was searched, and one may be faster. Any complex of the two reactants isn't calculated here. Where a Lewis acid meets a base such as NH3 or H2O, the barrier from their complex can be higher by 100 kJ/mol or more.", "no_result": "In 32 tries the learned potential OrbMol-v2 found no saddle point that joins these reactants and products. That doesn't show that there is none."}, "species": [{"species": "In(NEtMe)3", "name": "tris(ethylmethylamido)indium", "formula": "C9H24InN3", "spin": "singlet", "starts_relaxed": {"by the learned potential": 48, "by DFT, until clearly higher": 2}, "in_PBE0-D3(BJ)": {"bonds_to_the_centre": [{"ligand": "NEtMe", "count": 3, "distances_Å": {"In–N": 2.034}, "bond_order": 0.88, "relaxed_force_constant_N_per_m": 250, "ligand's_intrinsic_charge_e": -0.34}], "angles_degrees": {"N–In–N": [109, 120, 131]}, "centre's_charge_e": {"intrinsic": 1.01, "Bader": 1.6}, "dipole_moment_D": 0.89, "highest_filled_level_eV": -5.5, "orbital_gap_eV": 4.99, "zero_point_energy_kJ_per_mol": 863.5, "entropy_at_298_K_J_per_mol_K": 602, "strongest_harmonic_infrared_bands_[cm⁻¹,km/mol]": [[1066, 176], [1261, 176], [2914, 344], [2949, 400], [2975, 297]], "atoms_Å": "In 0.000 0.000 0.000; C 0.794 3.248 -0.077; C 1.846 2.401 0.607; N 1.346 1.120 1.035; C 2.205 0.473 1.995; H -0.036 3.447 0.605; H 1.212 4.205 -0.395; H 0.389 2.753 -0.964; H 2.208 2.942 1.494; H 2.727 2.302 -0.054; H 2.314 1.084 2.903; H 1.795 -0.494 2.295; H 3.221 0.292 1.608; C -0.879 -3.130 -0.538; C -1.464 -2.597 0.752; N -0.782 -1.423 1.226; C -1.134 -1.072 2.578; H -1.409 -4.024 -0.870; H -0.951 -2.395 -1.346; H 0.174 -3.386 -0.404; H -1.386 -3.379 1.524; H -2.549 -2.426 0.620; H -0.589 -0.184 2.904; H -2.209 -0.863 2.703; H -0.885 -1.887 3.273; C -2.780 -0.047 -1.779; C -1.544 -0.040 -2.653; N -0.376 0.428 -1.954; C 0.736 0.691 -2.831; H -3.652 -0.390 -2.337; H -2.987 0.957 -1.402; H -2.662 -0.715 -0.920; H -1.398 -1.045 -3.091; H -1.720 0.627 -3.510; H 1.589 1.087 -2.273; H 1.085 -0.201 -3.375; H 0.466 1.441 -3.589"}}, {"species": "HF", "name": "hydrogen fluoride", "formula": "HF", "smiles": "F", "spin": "singlet"}, {"species": "InF(NEtMe)2", "name": "bis(ethylmethylamido)fluoroindium", "formula": "C6H16FInN2", "spin": "singlet", "starts_relaxed": {"by the learned potential": 40, "by DFT, until clearly higher": 3}, "in_PBE0-D3(BJ)": {"bonds_to_the_centre": [{"ligand": "F", "count": 1, "distances_Å": {"In–F": 1.974}, "bond_order": 0.58, "relaxed_force_constant_N_per_m": 288, "ligand's_intrinsic_charge_e": -0.64}, {"ligand": "NEtMe", "count": 2, "distances_Å": {"In–N": 1.997}, "bond_order": 0.92, "relaxed_force_constant_N_per_m": 277, "ligand's_intrinsic_charge_e": -0.28}], "angles_degrees": {"F–In–N": [106, 108], "N–In–N": [145]}, "centre's_charge_e": {"intrinsic": 1.2, "Bader": 1.69}, "dipole_moment_D": 3.79, "highest_filled_level_eV": -5.99, "orbital_gap_eV": 4.87, "zero_point_energy_kJ_per_mol": 581.7, "entropy_at_298_K_J_per_mol_K": 516, "strongest_harmonic_infrared_bands_[cm⁻¹,km/mol]": [[555, 111], [1024, 82], [2952, 93], [2973, 230], [2983, 77]], "atoms_Å": "In 0.000 0.000 0.000; F 0.156 1.890 -0.551; C -0.981 -2.458 1.813; C -1.353 -1.160 2.489; N -1.110 -0.010 1.661; C -1.457 1.244 2.285; H 0.091 -2.497 1.596; H -1.211 -3.314 2.449; H -1.533 -2.583 0.877; H -2.421 -1.188 2.758; H -0.806 -1.077 3.442; H -1.233 2.080 1.622; H -2.530 1.276 2.519; H -0.913 1.403 3.227; C 2.348 -2.867 -0.659; C 1.028 -2.533 -1.340; N 0.741 -1.125 -1.482; C 1.525 -0.454 -2.498; H 2.508 -3.947 -0.621; H 3.194 -2.424 -1.188; H 2.360 -2.487 0.367; H 0.212 -3.014 -0.794; H 1.020 -2.981 -2.344; H 2.608 -0.495 -2.321; H 1.335 -0.914 -3.477; H 1.244 0.597 -2.562"}}, {"species": "HNEtMe", "name": "ethylmethylamine", "formula": "C3H9N", "smiles": "CCNC", "spin": "singlet"}], "run_times": ["search over shapes, conformers and spins, with the learned potential OrbMol-v2, 4 runs (2 to 37 atoms): 10 to 558 s each on 4 vCPUs (AMD EPYC).", "PBE0-D3(BJ) relaxations and vibrations, in the DFT code, 2 runs (26 to 37 atoms): 407 to 539 s each on 16 vCPUs (AMD EPYC).", "single points in four functionals, with PBE0's charges and bond orders, in the DFT code, 2 runs (26 to 37 atoms): 126 to 320 s each on 16 vCPUs (AMD EPYC).", "PBE0-D3(BJ) relaxations and vibrations, in the DFT code, 2 runs (2 to 13 atoms): 4 to 25 s each on 4 vCPUs (AMD EPYC).", "single points in four functionals, with PBE0's charges and bond orders, in the DFT code, 2 runs (2 to 13 atoms): 9 to 39 s each on 4 vCPUs (AMD EPYC).", "PBE0 single points without and with spin–orbit coupling, in the DFT code (37 atoms): 35 s on 16 vCPUs (AMD EPYC).", "CCSD(T) in a triple-zeta basis, and MP2 in a quadruple-zeta one, in the DFT code, 2 runs (26 to 37 atoms): 32 to 68 s each on one H200.", "PBE0 single points without and with spin–orbit coupling, in the DFT code, 2 runs (2 to 13 atoms): 3 to 6 s each on 4 vCPUs (AMD EPYC).", "CCSD(T) in a triple-zeta basis, and MP2 in a quadruple-zeta one, in the DFT code (2 atoms): 3 s on 4 vCPUs (AMD EPYC).", "PBE0 single points without and with spin–orbit coupling, in the DFT code (26 atoms): 33 s on 8 vCPUs (Intel Xeon).", "CCSD(T) in a triple-zeta basis, and MP2 in a quadruple-zeta one, in the DFT code (13 atoms): 26 s on 8 vCPUs (AMD EPYC).", "search for the saddle point, with the learned potential OrbMol-v2 (39 atoms): 2,267 s on 4 vCPUs (AMD EPYC)."]}